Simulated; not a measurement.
{"material": "Fd-3m MgCu₂(110) on I4/mmm NbGa₃(101)", "family": "joints between two conductors", "design": {"substrate": "NbGa3", "film": "MgCu2", "fit": 1}, "method": "One abrupt interface between two stoichiometric slabs in vacuum, at 0 K, with the film strained to the substrate. Indices are on the axes of each space group's standard setting. Each crystal was relaxed beforehand in r²SCAN+rVV10 in VASP. The learned potential PET-MAD ranked its faces and endings, and with D3 chose the arrangement, and but for magnetic metals and some other magnets set the film's thinning and inner displacements and each slab's far face, which DFT holds as they are. r²SCAN+rVV10 in our DFT code (PAW, 480 eV, dipole correction) relaxed up to 6 Å on each side of the interface, and the same atoms of each slab alone, for up to three pairs of endings. The values are those of the pair with the highest work of separation less the cost of its two cuts, which is the potential's less what the bare slabs gain in DFT.", "check_against_measurements": {"summary": "The works were compared with published values for 30 pairs. The 6 pairs of solid elements, whose values rest on estimated surface energies, were 0.27 J/m² off (root mean square), but the 24 of a metal on a carbide, nitride or boride, mostly measured as liquid drops and then raised by 28% (the median by which the solid metals' calculated surface energies exceed their liquids' measured surface tensions), were 1.3 J/m² too high on average, and their differences hardly beat predicting none (1.15 against 1.26 J/m²). The work functions of 41 faces, nearly all of elements, were 0.31 eV off, and 0.11 eV too low on average. Works between other compounds, and the distance, are unchecked. About a fifth of the library was added after this comparison: most of its magnets, ordered alloys and semimetals, every crystal of over 24 atoms, and those with Pr, Nd or a noble gas.", "properties": {"work of separation": {"bar": "missed, with an error in a change of 1.18 J/m², against a bar of 0.45 and 1.44 for predicting no change", "least_change_taken_as_resolved": "1.45 J/m²"}, "contact potential": {"bar": "missed, with an error in a change of 0.41 eV, against a bar of 0.30 and 0.82 for predicting no change", "least_change_taken_as_resolved": "0.45 eV"}}}, "warnings": ["Nothing tests how far the two crystals would react in time, or whether this interface could be grown. Other faces, endings or oxygen contents can give very different values."], "substrate": {"formula": "NbGa3", "space_group": "I4/mmm", "lattice_lengths_A": [3.779, 3.779, 8.69], "face": "(101)", "cells_in_the_ending": 1, "outer_planes_before_relaxing": "Ga, Nb at 0.9 Å, Ga at 1.7 Å, Ga at 2.6 Å", "on_the_relaxed_bare_face": "each element's outermost atom lies at a depth of 0.0 Å for Ga and 0.9 Å for Nb", "bare_work_function_eV": 4.57}, "film": {"formula": "MgCu2", "space_group": "Fd-3m", "lattice_lengths_A": [6.94, 6.94, 6.94], "face": "(110)", "cells_in_the_ending": 1, "outer_planes_before_relaxing": "Cu₂, Mg₂Cu₂ at 1.2 Å, Cu₂ at 2.5 Å", "on_the_relaxed_bare_face": "each element's outermost atom lies at a depth of 0.0 Å for Cu and 1.0 Å for Mg", "note": "The lattice lengths are the unstrained crystal's, and the bare levels the strained film's.", "bare_work_function_eV": 4.14}, "fit": "2 cells of MgCu₂(110) on 4 of NbGa₃(101), with [1-10] along [11-1], in 71.6 Å² and 124 atoms; the film is strained by +4.8% and +0.3% in the plane and −1.4% along its normal", "values": {"work_of_separation_J_per_m2": 3.13, "shortest_distance_across_A": 2.34, "contact_potential_eV": -0.44}, "standard_errors": {}, "definitions": {"work_of_separation_J_per_m2": "The energy to part the interface into two relaxed slabs, with the film still strained.", "shortest_distance_across_A": "The shortest distance between an atom of the substrate and one of the film.", "contact_potential_eV": "The film's work function less the substrate's, on the bare faces that join."}, "search": ["the learned potential PET-MAD, with D3's dispersion, relaxed 64 placings of 6 pairs of endings, and has a work of separation of 3.46 J/m² for this one", "NbGa₃ ends, before relaxing and in one cell of its face, in Ga, Nb at 0.9 Å, Ga at 1.7 Å, Ga at 2.6 Å", "MgCu₂ ends, before relaxing and in one cell of its face, in Cu₂, Mg₂Cu₂ at 1.2 Å, Cu₂ at 2.5 Å"], "other_endings": ["in the same DFT with NbGa₃ ending in Ga, Ga at 0.9 Å, Nb at 1.7 Å, Ga at 2.6 Å, which ranks 0.28 J/m² behind: contact potential −0.14 eV and work of separation 2.84 J/m², with a bare work function of 4.28 eV for NbGa₃ and Cu–Ga nearest across (its joined cell's furthest atom, of Ga, moved 0.51 Å)", "in the same DFT with MgCu₂ ending in Cu, Mg₂Cu₂ at 1.2 Å, Cu₂ at 2.5 Å (the cut goes through a plane of Cu₂, and leaves it partly filled, with Cu), which ranks 0.42 J/m² behind: contact potential −0.51 eV and work of separation 2.72 J/m², with a bare work function of 4.06 eV for MgCu₂ and Cu–Ga nearest across (its joined cell's furthest atom, of Ga, moved 0.55 Å)"], "bonding": "shortest distance across 2.34 Å (Cu–Ga, the film's atom first); contacts within 1.17 times their covalent radii and 0.7 Å of both atoms' shortest: Cu–Ga 18.2 per nm² at 2.34–2.84 Å, Cu–Nb 9.8 per nm² at 2.53–3.08 Å, Mg–Ga 7.0 per nm² at 2.68–3.05 Å, Mg–Nb 1.4 per nm² at 3.27 Å", "structure": {"cell_A": [[-1.889, 4.738, 0.0], [-13.226, -4.738, 0.0], [0.0, 0.0, 38.4]], "symbols": "Ga Ga Nb Ga Ga Ga Nb Ga Ga Ga Nb Ga Ga Ga Nb Ga Ga Ga Nb Ga Ga Ga Nb Ga Ga Ga Nb Ga Ga Ga Nb Ga Ga Ga Nb Ga Ga Ga Nb Ga Ga Ga Nb Ga Ga Ga Nb Ga Ga Ga Nb Ga Ga Ga Nb Ga Ga Ga Nb Ga Ga Ga Nb Ga Mg Mg Cu Cu Cu Cu Mg Mg Cu Cu Cu Cu Mg Mg Cu Cu Cu Cu Mg Mg Cu Cu Cu Cu Mg Mg Cu Cu Cu Cu Mg Mg Cu Cu Cu Cu Mg Mg Cu Cu Cu Cu Mg Mg Cu Cu Cu Cu Mg Mg Cu Cu Cu Cu Mg Mg Cu Cu Cu Cu", "substrate_atoms": 64, "positions_from_the_learned_potential_A": [[-7.55, -1.03, 6.98], [-7.56, 2.05, 7.63], [-9.45, 0.2, 8.59], [-7.56, -1.8, 9.52], [-7.56, 0.95, 10.31], [-5.67, -1.02, 11.21], [-9.45, 1.72, 12.08], [-7.56, -0.27, 12.94], [-7.56, 2.48, 13.81], [-9.45, 0.48, 14.67], [-7.54, -1.51, 15.5], [-7.54, 1.23, 16.38], [-5.63, -0.81, 17.29], [-9.48, 1.9, 18.06], [-11.26, -0.03, 18.92], [-6.0, -2.14, 19.8], [-3.77, -1.03, 6.98], [-3.78, 2.05, 7.63], [-5.67, 0.2, 8.59], [-5.67, 2.94, 9.52], [-3.78, 0.95, 10.31], [-3.78, 3.71, 11.21], [-5.67, 1.72, 12.08], [-3.78, -0.27, 12.94], [-3.78, 2.48, 13.81], [-5.66, 0.49, 14.68], [-5.66, 3.25, 15.52], [-3.8, 1.27, 16.44], [-3.77, 4.0, 17.28], [-5.78, 1.94, 18.24], [-7.56, -0.06, 18.9], [-3.93, 2.79, 19.7], [-1.88, 3.71, 6.98], [-13.22, -2.68, 7.63], [-1.89, 0.2, 8.59], [-1.89, 2.94, 9.52], [-13.22, -3.78, 10.31], [-13.23, -1.02, 11.21], [-1.89, 1.72, 12.08], [-1.89, 4.47, 12.94], [-13.23, -2.26, 13.81], [-1.9, 0.5, 14.68], [-1.88, 3.24, 15.55], [-13.23, -3.52, 16.43], [-13.24, -0.78, 17.34], [-1.85, 1.99, 18.16], [-3.76, 0.06, 18.95], [-13.11, -1.88, 19.9], [-11.33, -1.03, 6.98], [-9.45, -2.68, 7.63], [-13.22, 0.2, 8.59], [-11.34, -1.8, 9.52], [-11.34, 0.95, 10.31], [-9.45, -1.02, 11.21], [-11.34, -3.01, 12.08], [-11.34, -0.27, 12.94], [-9.45, -2.26, 13.81], [-13.24, 0.48, 14.67], [-11.37, -1.51, 15.53], [-11.37, 1.21, 16.38], [-9.43, -0.81, 17.22], [-11.41, -2.83, 18.18], [-0.03, 0.0, 19.09], [-9.52, -2.09, 19.66], [-8.48, -2.93, 31.42], [-11.25, -1.24, 31.42], [-14.12, -0.89, 31.35], [-13.17, -3.26, 31.29], [-8.79, -0.33, 30.48], [-10.94, -3.83, 30.47], [-12.87, -1.78, 29.06], [-0.24, -0.01, 29.07], [-9.86, -2.08, 29.15], [-10.81, 0.29, 29.14], [-11.04, -3.85, 27.98], [-8.68, -0.31, 27.98], [-8.58, -2.96, 26.76], [-11.14, -1.2, 26.76], [-14.12, -0.9, 26.76], [-13.17, -3.26, 26.76], [-8.7, -0.32, 25.61], [-11.04, -3.85, 25.57], [-12.86, -1.78, 24.36], [-0.25, -0.01, 24.37], [-9.86, -2.09, 24.36], [-10.8, 0.27, 24.36], [-11.07, -3.85, 23.16], [-8.62, -0.29, 23.26], [-8.56, -2.97, 22.04], [-11.26, -1.19, 21.97], [-14.2, -0.88, 21.9], [-13.17, -3.28, 21.98], [-9.02, -0.21, 20.97], [-11.08, -3.82, 20.69], [-1.87, -0.56, 31.42], [-4.64, 1.13, 31.42], [-7.5, 1.48, 31.35], [-6.56, -0.89, 31.29], [-2.17, 2.04, 30.48], [-4.33, -1.46, 30.47], [-6.26, 0.59, 29.06], [-6.86, -2.38, 29.07], [-3.25, 0.29, 29.15], [-4.19, 2.66, 29.14], [-4.43, -1.48, 27.98], [-2.07, 2.06, 27.98], [-1.97, -0.59, 26.76], [-4.53, 1.17, 26.76], [-7.5, 1.47, 26.76], [-6.56, -0.9, 26.76], [-2.08, 2.07, 25.55], [-4.4, -1.48, 25.62], [-6.22, 0.59, 24.34], [-6.87, -2.37, 24.37], [-3.27, 0.3, 24.36], [-4.2, 2.67, 24.33], [-4.51, -1.51, 23.26], [-2.09, 2.06, 23.12], [-1.83, -0.49, 21.96], [-4.54, 1.1, 21.91], [-7.47, 1.45, 21.93], [-6.57, -0.87, 21.83], [-1.99, 1.83, 20.62], [-4.1, -1.46, 21.01]], "relaxed_positions_A": [[-7.55, -1.03, 6.98], [-7.56, 2.05, 7.63], [-9.45, 0.2, 8.59], [-7.56, -1.8, 9.52], [-7.56, 0.95, 10.31], [-5.67, -1.02, 11.21], [-9.45, 1.72, 12.08], [-7.56, -0.27, 12.94], [-7.56, 2.48, 13.81], [-9.45, 0.48, 14.68], [-7.54, -1.51, 15.51], [-7.53, 1.21, 16.39], [-5.64, -0.87, 17.34], [-9.49, 1.87, 18.07], [-11.27, -0.06, 18.93], [-6.06, -2.2, 19.87], [-3.77, -1.03, 6.98], [-3.78, 2.05, 7.63], [-5.67, 0.2, 8.59], [-5.67, 2.94, 9.52], [-3.78, 0.95, 10.31], [-3.78, 3.71, 11.21], [-5.67, 1.72, 12.08], [-3.78, -0.27, 12.94], [-3.78, 2.48, 13.81], [-5.66, 0.48, 14.69], [-5.67, 3.24, 15.53], [-3.8, 1.26, 16.45], [-3.76, 3.93, 17.3], [-5.77, 1.9, 18.3], [-7.57, -0.09, 18.91], [-3.93, 2.78, 19.74], [-1.88, 3.71, 6.98], [-13.22, -2.68, 7.63], [-1.89, 0.2, 8.59], [-1.89, 2.94, 9.52], [-13.22, -3.78, 10.31], [-13.23, -1.02, 11.21], [-1.89, 1.72, 12.08], [-1.89, 4.47, 12.94], [-13.23, -2.26, 13.81], [-1.9, 0.49, 14.7], [-1.88, 3.23, 15.54], [-13.23, -3.53, 16.44], [-13.24, -0.83, 17.36], [-1.85, 1.95, 18.18], [-3.73, 0.04, 18.95], [-13.08, -1.92, 19.92], [-11.33, -1.03, 6.98], [-9.45, -2.68, 7.63], [-13.22, 0.2, 8.59], [-11.34, -1.8, 9.52], [-11.34, 0.95, 10.31], [-9.45, -1.02, 11.21], [-11.34, -3.01, 12.08], [-11.34, -0.27, 12.94], [-9.45, -2.26, 13.81], [-13.25, 0.48, 14.69], [-11.36, -1.51, 15.52], [-11.37, 1.2, 16.39], [-9.44, -0.84, 17.23], [-11.38, -2.86, 18.19], [-0.03, -0.03, 19.1], [-9.48, -2.07, 19.68], [-8.48, -2.92, 31.5], [-11.25, -1.23, 31.51], [-14.11, -0.89, 31.44], [-13.17, -3.26, 31.38], [-8.78, -0.32, 30.56], [-10.94, -3.82, 30.56], [-12.87, -1.77, 29.15], [-0.24, -0.01, 29.15], [-9.86, -2.07, 29.24], [-10.8, 0.3, 29.23], [-11.04, -3.85, 28.07], [-8.68, -0.3, 28.07], [-8.58, -2.96, 26.85], [-11.14, -1.19, 26.85], [-14.11, -0.89, 26.85], [-13.16, -3.26, 26.85], [-8.68, -0.31, 25.67], [-11.05, -3.86, 25.63], [-12.86, -1.78, 24.4], [-0.28, -0.0, 24.41], [-9.87, -2.09, 24.43], [-10.81, 0.28, 24.43], [-11.08, -3.86, 23.19], [-8.65, -0.3, 23.28], [-8.58, -2.95, 22.09], [-11.26, -1.18, 22.0], [-14.17, -0.88, 21.9], [-13.17, -3.28, 22.01], [-9.02, -0.15, 20.97], [-11.08, -3.77, 20.7], [-1.86, -0.55, 31.5], [-4.64, 1.14, 31.51], [-7.5, 1.48, 31.44], [-6.55, -0.89, 31.38], [-2.17, 2.05, 30.56], [-4.33, -1.45, 30.56], [-6.25, 0.6, 29.15], [-6.85, -2.38, 29.15], [-3.25, 0.3, 29.24], [-4.19, 2.66, 29.23], [-4.42, -1.48, 28.07], [-2.06, 2.07, 28.07], [-1.97, -0.59, 26.85], [-4.53, 1.18, 26.85], [-7.5, 1.48, 26.85], [-6.55, -0.89, 26.85], [-2.07, 2.08, 25.62], [-4.4, -1.47, 25.68], [-6.21, 0.59, 24.39], [-6.86, -2.37, 24.42], [-3.25, 0.31, 24.41], [-4.18, 2.68, 24.4], [-4.46, -1.52, 23.3], [-2.07, 2.08, 23.16], [-1.83, -0.48, 21.97], [-4.54, 1.11, 21.96], [-7.49, 1.45, 22.02], [-6.58, -0.87, 21.89], [-1.98, 1.84, 20.64], [-4.14, -1.44, 21.01]], "largest_force_eV_per_A": 0.027}, "run_times": ["structure search with the learned potential PET-MAD and D3 (124 atoms): 232 s on 16 vCPUs (Intel Xeon).", "r²SCAN+rVV10 relaxation of a slab in our DFT code, 7 runs (60 to 124 atoms): 68 to 529 s each on 16 vCPUs (AMD EPYC, Intel Xeon).", "r²SCAN+rVV10 single point of a slab in our DFT code, 7 runs (60 to 124 atoms): 44 to 337 s each on 16 vCPUs (AMD EPYC, Intel Xeon)."]}